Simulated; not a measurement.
{"formula": "CaRuRhB2", "space_group": "I-4m2", "property": "Bader charges", "method": {"name": "r²SCAN, with Bader's analysis of the density", "program": "our DFT code", "known_error": "In our tests on over 100 crystals, our DFT code's and VASP's mean charges of an element differed by 0.01 e in the median, and by about 0.3 e at most, in perchlorates, where our DFT code's match a calculation with all the electrons."}, "notes": ["A Bader charge is not an oxidation state: in a salt it's usually smaller, and in an alloy it also counts how the atoms share the space.", "Our own script averages the atoms' charges, and gives any maximum of the density on a bond between two like atoms of a non-metal or metalloid to those atoms.", "Electrons between the atoms, as in an electride, count as an atom's unless the density has a maximum there."], "caution": "The crystal's structure or ground state is in some doubt; see the notes after the results.", "structure": {"cell": {"a": 3.948, "c": 9.78}, "sites": [["Ca", "2a", 0, 0, 0], ["Ru", "2c", 0, 0.5, 0.25], ["Rh", "2d", 0, 0.5, 0.75], ["B", "4e", 0, 0, 0.3184]], "relaxed_in": "r²SCAN", "starting_structure": "a calculated one from the Alexandria database"}, "values": {"mean_charges_e": {"Ca": 1.45, "Ru": -0.44, "Rh": -0.58, "B": -0.22}, "mean_basin_volumes_Å3": {"Ca": 13.9, "Ru": 19.3, "Rh": 19.0, "B": 12.0}}, "ground_state": {"method": "r²SCAN", "program": "our DFT code", "energy_above_hull_meV_per_atom": 42, "magnetic_order": "none"}, "notes_on_the_results": {"notes": ["The remaining notes are on the crystal's structure and ground state.", "The crystal lies 42 meV per atom above another structure of this formula, one from our own calculations in space group C2/c."]}, "run_times": {"this_property": ["Our DFT code, r²SCAN single point with Bader charges (5 atoms, 1,125 k-points): 21 s on 4 vCPUs (AMD EPYC)."]}}